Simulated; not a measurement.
{"material": "amorphous SiO₂/largely crystalline HfO₂ with an oxide layer of 50% Pb and 50% Sr", "family": "dipole layers between amorphous silica and largely crystalline hafnia", "design": {"dopant": "Sr", "codopant": "Pb", "share": 50}, "added_cations_1e14_per_cm2": {"Pb": 3.63, "Sr": 3.63}, "method": "Learned potentials made this structure. NEP89 quenched the two films, and PET-MAD relaxed them, and then, with every mass set to 25 u, melted the middle of the stack at 5000 K, held it at 3200 K for 4.5 ps, cooled it to 1400 K in 9 ps and then to 100 K, and relaxed it. r²SCAN at 500 eV (PAW, Γ point, dipole correction) then relaxed it for up to 12 steps, towards 0.12 eV/Å. Atoms tagged 0 stayed where the potentials put them, and those tagged 2 moved as one body. The undoped stacks' and crystalline oxides' values were calculated beforehand in the DFT code, with the same PAW files. A threshold shift is the vacuum step of a blank, which is the same stack with a layer of HfO₂, less this stack's.", "check_against_measurements": "This method missed its check: for six elements, differences between mean shifts were 0.32 V off, where 0.25 was allowed and predicting no change gives 0.44. That supports a large change's direction, and not its size. The other quantities are unchecked. No measured shift was compared for Pb. Measured with Sr alone, in other stacks: the most negative of five caps of unknown dose (Kirsch et al., Applied Physics Letters, 2008), whose shifts were 0.25 to 0.6 V in size (Sivasubramani et al., VLSI Symposium 2007).", "limits": "There is no silicon channel, gate metal or fixed charge, and the layer was put at the interface by hand. The potentials have no explicit long-range electrostatics. PET-MAD's energies favour large dipoles more than r²SCAN's do, so it probably exaggerates differences between layers. The slab's free faces can set its gap. The melt's height is fixed by an assumed volume for each oxide, which the added thickness mostly repeats.", "note": "This is one small glass. Its step scatters from glass to glass by 0.6 to 1.2 V, depending on the layer, so only the mean of many is a prediction. A state's shares are as the DFT code divides it among the atoms, and another division would give other shares.", "zero_of_the_shifts": "The blank only adds HfO₂ to HfO₂, which should shift nothing, yet its vacuum step lies 0.26 ± 0.05 V from that of the stack with no layer, for an unknown cause. So the zero of these shifts is unsure by about that much, and those from the blank were mostly more negative than the measured ones.", "threshold_shift_of_all_cells_V": {"mean": -1.064, "standard_error": 0.081, "cells": 126, "mean_from_the_stack_with_no_layer": -0.791}, "r2SCAN": {"vacuum_step_hafnia_less_silica_eV": -1.515, "slab_gap_eV": 3.606, "highest_filled_state_shares": {"O": 0.79, "Si": 0.02, "Hf": 0.02, "Pb": 0.16, "Sr": 0.02}, "lowest_empty_state_shares": {"O": 0.39, "Si": 0.0, "Hf": 0.61, "Pb": 0.0, "Sr": 0.0}, "threshold_shift_V": -0.18, "largest_force_left_eV_per_angstrom": 0.102, "dopants": {"Pb": {"effective_coordination_number": 3.25, "oxygen_bond_angstrom": 2.304, "share_of_its_oxygens_on_Si": 0.5, "share_of_its_oxygens_on_Hf": 0.5}, "Sr": {"effective_coordination_number": 5.88, "oxygen_bond_angstrom": 2.552, "share_of_its_oxygens_on_Si": 0.27, "share_of_its_oxygens_on_Hf": 0.73}}, "Si_O_Si_bridges": 45, "oxygens_on_one_Si": 6, "O_O_bonds": 0}, "structure_from_the_learned_potentials": {"cell_angstrom": [10.5, 10.5, 30.0], "elements": "O O O O O Si Si O O O O O O O Si O O Si O O O Si Si Si Si O O Si O O O Si O Si O O O O O O O Si O O O Si O Si O O Si Si O O Si O Si O O Si Si O O O Si O Si O O Si O Si O O O O Hf Hf O Hf Hf O O O O O O O O Hf O O Hf Hf O Hf O Hf Hf O O O Hf O Hf Hf O Hf O Hf O O O O Hf O Hf Hf O Hf O Hf O Hf O O O O O O O O O O O O O O O Hf Hf Hf O O O O O Pb Pb Sr Pb Pb O O Sr O Sr Sr O O", "tags": "0001000011000001111000010111010011111001001001101011111011010011100111102112122122111112222121222111112112221121221212221112111222121122212121121111111111111111", "positions_angstrom": [[8.595, 2.858, 5.489], [7.49, 2.323, 7.799], [4.572, 2.184, 8.083], [4.912, 6.256, 11.816], [8.938, 7.068, 8.74], [7.246, 3.088, 6.39], [4.482, 1.883, 6.494], [7.182, 4.684, 6.672], [7.94, 3.218, 12.021], [4.958, 0.019, 9.58], [0.291, 10.341, 8.153], [3.583, 8.041, 6.037], [9.866, 8.601, 6.447], [5.073, 6.066, 6.601], [10.054, 2.414, 6.091], [10.238, 4.535, 11.826], [2.942, 1.743, 12.935], [5.088, 1.614, 9.54], [4.109, 2.242, 10.672], [5.875, 2.416, 5.81], [7.478, 7.368, 6.638], [3.532, 6.531, 6.641], [8.811, 2.454, 8.721], [5.19, 7.799, 11.411], [6.568, 6.095, 7.175], [8.888, 3.757, 9.636], [2.445, 10.262, 10.583], [4.261, 2.362, 12.315], [2.935, 6.519, 8.161], [3.466, 4.832, 10.135], [10.207, 0.818, 5.753], [3.209, 9.513, 6.624], [4.319, 3.96, 12.589], [9.512, 10.37, 12.098], [9.682, 9.194, 13.245], [3.349, 7.162, 14.589], [9.072, 1.179, 9.631], [2.65, 5.409, 5.827], [6.499, 6.269, 8.796], [6.568, 1.939, 10.19], [4.184, 0.282, 6.249], [2.167, 3.931, 6.368], [1.027, 5.748, 9.897], [8.343, 9.506, 8.266], [10.048, 2.59, 7.701], [7.613, 6.815, 9.85], [5.764, 1.797, 12.686], [9.527, 10.202, 9.163], [8.091, 5.75, 10.972], [0.786, 3.398, 5.665], [3.74, 5.172, 11.706], [3.438, 8.577, 13.818], [9.738, 9.58, 10.645], [4.136, 8.168, 10.255], [0.796, 5.741, 11.502], [2.064, 4.099, 8.002], [3.596, 9.603, 9.732], [2.226, 5.511, 12.256], [1.741, 9.798, 6.029], [8.779, 4.298, 11.143], [8.673, 8.107, 7.471], [3.147, 9.31, 8.227], [0.193, 7.123, 12.017], [4.712, 8.659, 12.716], [0.423, 8.093, 13.3], [3.262, 2.797, 5.963], [2.335, 5.307, 9.073], [6.742, 7.883, 10.792], [7.99, 0.532, 12.14], [7.101, 1.834, 11.74], [0.192, 7.337, 14.7], [0.245, 10.005, 6.563], [3.986, 2.735, 24.445], [5.102, 2.793, 20.858], [2.853, 3.033, 19.682], [1.545, 2.734, 24.505], [1.022, 2.538, 18.87], [2.694, 4.484, 24.08], [9.194, 7.984, 22.491], [0.944, 9.77, 18.78], [0.106, 6.233, 22.981], [9.235, 9.739, 24.441], [5.209, 6.29, 20.836], [10.154, 8.049, 18.716], [7.794, 10.098, 20.222], [2.244, 0.689, 19.383], [2.281, 8.326, 19.358], [9.234, 2.738, 24.443], [6.793, 2.736, 24.498], [2.693, 0.984, 24.078], [6.474, 0.986, 22.68], [9.286, 0.871, 15.568], [7.94, 4.485, 24.072], [4.032, 4.525, 20.315], [1.545, 9.732, 24.504], [0.108, 2.736, 22.975], [9.197, 0.992, 22.487], [1.096, 6.464, 19.09], [3.97, 1.181, 20.272], [7.369, 7.821, 19.424], [9.6, 4.34, 15.48], [7.338, 2.822, 16.257], [2.694, 7.982, 24.081], [7.084, 6.286, 16.724], [9.035, 8.169, 20.41], [5.356, 6.236, 22.971], [6.47, 4.486, 22.681], [7.941, 7.985, 24.073], [7.694, 5.141, 19.405], [9.474, 2.66, 16.496], [3.946, 0.986, 22.493], [4.968, 7.999, 18.599], [6.794, 6.236, 24.496], [3.987, 9.738, 24.45], [9.062, 1.14, 20.43], [3.945, 7.99, 22.494], [3.924, 7.826, 20.388], [7.943, 0.986, 24.07], [1.222, 0.985, 22.689], [0.109, 9.733, 22.974], [10.068, 6.346, 20.76], [9.225, 4.287, 20.242], [2.68, 6.06, 20.316], [5.356, 2.736, 22.972], [4.993, 4.801, 18.599], [0.535, 4.553, 19.146], [0.065, 2.607, 20.846], [1.22, 4.486, 22.694], [1.547, 6.233, 24.511], [3.99, 6.236, 24.447], [10.357, 9.712, 20.848], [6.795, 9.736, 24.499], [5.244, 0.861, 18.792], [10.183, 0.821, 18.762], [9.191, 4.492, 22.488], [3.943, 4.49, 22.491], [9.235, 6.235, 24.452], [1.001, 2.497, 16.893], [1.222, 7.98, 22.692], [6.328, 9.618, 18.906], [5.356, 9.737, 22.975], [6.375, 6.294, 18.504], [7.196, 9.861, 17.199], [6.472, 7.987, 22.682], [0.124, 0.952, 12.456], [3.588, 9.782, 14.874], [1.155, 9.655, 16.871], [7.009, 0.736, 15.334], [1.433, 5.473, 15.237], [3.251, 8.257, 16.739], [1.578, 1.713, 10.937], [7.46, 4.867, 15.042], [9.215, 3.028, 18.474], [7.925, 2.699, 20.662], [9.378, 8.799, 16.273], [1.69, 6.407, 17.26], [6.604, 2.928, 18.594], [1.546, 0.667, 14.71], [4.82, 9.696, 20.765], [1.874, 8.842, 13.176]]}, "structure_after_r2SCAN": {"cell_angstrom": [10.5, 10.5, 30.0], "elements": "O O O O O Si Si O O O O O O O Si O O Si O O O Si Si Si Si O O Si O O O Si O Si O O O O O O O Si O O O Si O Si O O Si Si O O Si O Si O O Si Si O O O Si O Si O O Si O Si O O O O Hf Hf O Hf Hf O O O O O O O O Hf O O Hf Hf O Hf O Hf Hf O O O Hf O Hf Hf O Hf O Hf O O O O Hf O Hf Hf O Hf O Hf O Hf O O O O O O O O O O O O O O O Hf Hf Hf O O O O O Pb Pb Sr Pb Pb O O Sr O Sr Sr O O", "tags": "0001000011000001111000010111010011111001001001101011111011010011100111102112122122111112222121222111112112221121221212221112111222121122212121121111111111111111", "positions_angstrom": [[8.595, 2.858, 5.489], [7.49, 2.323, 7.799], [4.572, 2.184, 8.083], [4.95, 6.276, 11.775], [8.938, 7.068, 8.74], [7.246, 3.088, 6.39], [4.482, 1.883, 6.494], [7.182, 4.684, 6.672], [7.99, 3.199, 12.024], [5.025, 0.008, 9.524], [0.291, 10.341, 8.153], [3.583, 8.041, 6.037], [9.866, 8.601, 6.447], [5.073, 6.066, 6.601], [10.054, 2.414, 6.091], [10.262, 4.54, 11.84], [3.001, 1.791, 12.88], [5.147, 1.605, 9.517], [4.18, 2.244, 10.645], [5.875, 2.416, 5.81], [7.478, 7.368, 6.638], [3.532, 6.531, 6.641], [8.811, 2.454, 8.721], [5.262, 7.804, 11.346], [6.568, 6.095, 7.175], [8.903, 3.757, 9.635], [2.555, 10.266, 10.608], [4.341, 2.373, 12.282], [2.935, 6.519, 8.161], [3.484, 4.831, 10.116], [10.207, 0.818, 5.753], [3.209, 9.513, 6.624], [4.422, 3.973, 12.543], [9.607, 10.371, 12.09], [9.831, 9.212, 13.247], [3.616, 7.267, 14.565], [9.078, 1.177, 9.627], [2.65, 5.409, 5.827], [6.499, 6.269, 8.796], [6.628, 1.914, 10.185], [4.184, 0.282, 6.249], [2.167, 3.931, 6.368], [1.042, 5.746, 9.918], [8.343, 9.506, 8.266], [10.048, 2.59, 7.701], [7.64, 6.795, 9.835], [5.821, 1.775, 12.673], [9.527, 10.202, 9.163], [8.106, 5.735, 10.968], [0.786, 3.398, 5.665], [3.798, 5.172, 11.675], [3.61, 8.66, 13.743], [9.78, 9.575, 10.636], [4.208, 8.155, 10.189], [0.842, 5.728, 11.528], [2.064, 4.099, 8.002], [3.662, 9.599, 9.708], [2.285, 5.488, 12.26], [1.741, 9.798, 6.029], [8.809, 4.293, 11.144], [8.673, 8.107, 7.471], [3.147, 9.31, 8.227], [0.274, 7.12, 12.053], [4.842, 8.716, 12.62], [0.577, 8.116, 13.302], [3.262, 2.797, 5.963], [2.335, 5.307, 9.073], [6.814, 7.894, 10.76], [8.078, 0.525, 12.153], [7.16, 1.807, 11.737], [0.439, 7.378, 14.722], [0.245, 10.005, 6.563], [4.566, 2.953, 24.407], [5.673, 3.009, 20.819], [3.442, 3.24, 19.63], [2.124, 2.952, 24.467], [1.595, 2.744, 18.829], [3.273, 4.702, 24.042], [9.773, 8.201, 22.453], [1.487, 9.974, 18.75], [0.685, 6.451, 22.943], [9.814, 9.957, 24.403], [5.788, 6.504, 20.796], [10.695, 8.244, 18.71], [8.368, 10.313, 20.175], [2.817, 0.901, 19.3], [2.838, 8.539, 19.334], [9.813, 2.956, 24.406], [7.372, 2.954, 24.46], [3.272, 1.201, 24.041], [7.053, 1.204, 22.642], [9.811, 1.03, 15.592], [8.519, 4.703, 24.034], [4.609, 4.734, 20.27], [2.124, 9.95, 24.466], [0.687, 2.953, 22.937], [9.776, 1.21, 22.449], [1.656, 6.674, 19.076], [4.524, 1.403, 20.23], [7.924, 8.044, 19.392], [10.128, 4.454, 15.428], [7.884, 3.01, 16.272], [3.272, 8.2, 24.043], [7.759, 6.533, 16.711], [9.586, 8.393, 20.389], [5.935, 6.454, 22.933], [7.049, 4.704, 22.643], [8.52, 8.203, 24.035], [8.28, 5.369, 19.369], [10.001, 2.825, 16.501], [4.525, 1.204, 22.455], [5.525, 8.204, 18.556], [7.373, 6.454, 24.458], [4.566, 9.956, 24.412], [9.63, 1.363, 20.401], [4.524, 8.208, 22.456], [4.49, 8.032, 20.347], [8.522, 1.204, 24.032], [1.801, 1.203, 22.651], [0.688, 9.951, 22.936], [10.645, 6.564, 20.742], [9.806, 4.51, 20.216], [3.266, 6.269, 20.271], [5.935, 2.953, 22.934], [5.578, 5.021, 18.557], [1.118, 4.759, 19.133], [0.646, 2.812, 20.813], [1.799, 4.704, 22.656], [2.126, 6.451, 24.474], [4.568, 6.454, 24.41], [10.927, 9.923, 20.81], [7.374, 9.954, 24.461], [5.796, 1.087, 18.766], [10.738, 1.033, 18.724], [9.77, 4.709, 22.45], [4.522, 4.708, 22.453], [9.814, 6.453, 24.414], [1.534, 2.684, 16.862], [1.801, 8.198, 22.654], [6.867, 9.837, 18.897], [5.934, 9.954, 22.937], [6.963, 6.512, 18.463], [7.685, 10.062, 17.165], [7.051, 8.205, 22.644], [0.207, 0.971, 12.402], [3.804, 9.886, 14.755], [1.62, 9.765, 16.852], [7.571, 0.946, 15.311], [1.929, 5.62, 15.235], [3.76, 8.458, 16.692], [1.646, 1.71, 10.879], [8.044, 5.06, 15.026], [9.786, 3.24, 18.473], [8.5, 2.924, 20.652], [9.779, 8.81, 16.369], [2.227, 6.612, 17.249], [7.164, 3.142, 18.594], [1.768, 0.745, 14.7], [5.393, 9.909, 20.725], [2.034, 8.84, 13.133]]}, "run_times": ["melt and quench of 2 cells with the learned potential PET-MAD, 64 runs (160 atoms): 3,573 to 6,079 s each on 4 vCPUs (AMD EPYC, Intel Xeon).", "r²SCAN relaxation, 128 runs (160 atoms): 104 to 586 s each on 16 vCPUs (AMD EPYC, Intel Xeon).", "HSE06 single point, 4 runs (160 atoms): 405 to 635 s each on 16 vCPUs (AMD EPYC)."]}